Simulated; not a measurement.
{"formula": "BaLaAgO3", "space_group": "P2_1/m", "property": "Seebeck coefficient against doping and temperature", "of": {"carriers": "electrons"}, "method": {"name": "Boltzmann equation at a constant relaxation time, on r²SCAN's bands with spin–orbit coupling", "program": "The DFT code and BoltzTraP2 26.3.1", "known_error": "In our only tests with gaps over 1 eV in r²SCAN, on three oxides and TiCoSb, whose gaps reach 2.2 eV, it fell short of all 14 measured coefficients, typically by a third. Our checks add no k-points between the lines that a note describes, so a value can occasionally be off by several times what they show, above all where many bands cross near an edge, as in a supercell."}, "notes": ["Each mass is that of one parabolic band with as many electrons and the same conductivity or Seebeck coefficient.", "The values without an axis are for grains of all orientations side by side. In so low a symmetry the axes are the conductivity's principal ones, which are found anew at each doping and temperature.", "While one sign of carrier conducts, the coefficient depends on how the relaxation time changes with energy, and not on its length. The second set of values has scattering in proportion to the density of states, which in doped crystals missed measurements by more, nearly always falling short, and sometimes had the wrong sign.", "Doping only moves the Fermi level in the static crystal's bands, which is crude at 10²¹ per cm³. Phonon drag and polarons are left out, and whether the crystal can be so doped or so heated isn't calculated.", "The remaining notes are on the crystal's structure and ground state.", "r²SCAN puts Cu's and Ag's filled d levels too high, so such a compound's gap is typically 0.8 to 1.5 eV too narrow, and can close."], "structure": {"cell": {"a": 7, "b": 3.85, "c": 9.408, "beta": 104.71}, "sites": [["Ag", "2e", 0.2066, 0.25, 0.0036], ["Ba", "2e", 0.4658, 0.25, 0.6853], ["La", "2e", 0.0314, 0.25, 0.3339], ["O", "2e", 0.151, 0.25, 0.7802], ["O", "2e", 0.299, 0.25, 0.2274], ["O", "2e", 0.799, 0.25, 0.5005]], "relaxed_in": "r²SCAN", "starting_structure": "a calculated one from the Alexandria database"}, "values": {"net_doping_per_cm3": [1e+18, 1e+19, 1e+20, 1e+21], "seebeck_coefficient_microvolt_per_K": {"300 K": [-512, -318, -149, -68], "600 K": [-643, -446, -260, -118], "900 K": [-717, -520, -326, -154]}, "seebeck_coefficient_with_scattering_by_density_of_states_microvolt_per_K": {"300 K": [-447, -252, -82, -9], "600 K": [-546, -348, -160, -28], "900 K": [-616, -418, -225, -65]}, "seebeck_coefficient_by_axis_microvolt_per_K": {"best conducting": {"300 K": [-506, -310, -137, -69], "600 K": [-652, -455, -267, -118], "900 K": [-722, -524, -329, -154]}, "second": {"300 K": [-521, -326, -158, null], "600 K": [-621, -424, -238, null], "900 K": [-701, -503, null, null]}, "third": {"300 K": [-510, -316, -157, -75], "600 K": [-663, -466, -281, -124], "900 K": [-733, -535, -340, -153]}}, "conductivity_over_relaxation_time_1e18_per_ohm_m_s": {"300 K": [0.024, 0.24, 2.2, 17], "600 K": [0.019, 0.19, 1.8, 14], "900 K": [0.015, 0.15, 1.5, 12]}, "conductivity_over_relaxation_time_by_axis_1e18_per_ohm_m_s": {"best conducting": {"300 K": [0.031, 0.3, 2.7, 22], "600 K": [0.023, 0.23, 2.3, 19], "900 K": [0.019, 0.19, 1.8, 15]}, "second": {"300 K": [0.027, 0.27, 2.6, null], "600 K": [0.022, 0.22, 2.0, null], "900 K": [0.015, 0.15, null, null]}, "third": {"300 K": [0.015, 0.15, 1.3, 13], "600 K": [0.013, 0.13, 1.2, 11], "900 K": [0.011, 0.11, 1.1, 9.1]}}, "fermi_level_above_the_conduction_band_bottom_eV": {"300 K": [-0.09, -0.02, 0.05, 0.21], "600 K": [-0.25, -0.12, 0.0, 0.18], "900 K": [-0.44, -0.26, -0.08, 0.13]}, "conductivity_mass_in_electron_masses": {"300 K": [1.2, 1.2, 1.3, 1.7], "600 K": [1.5, 1.5, 1.5, 2.0], "900 K": [1.9, 1.9, 1.9, 2.4]}, "seebeck_mass_in_electron_masses": {"300 K": [1.2, 1.2, 1.3, 2.3], "600 K": [1.6, 1.6, 1.7, 2.2], "900 K": [1.9, 1.9, 1.9, 2.1]}, "highest_power_factor_over_relaxation_time_1e10_W_per_m_K2_s": {"300 K": 7.9, "600 K": 20, "900 K": 28}, "doping_at_that_power_factor_per_cm3": {"300 K": 8e+20, "600 K": 8e+20, "900 K": 9e+20}, "seebeck_coefficient_at_that_power_factor_microvolt_per_K": {"300 K": -76, "600 K": -132, "900 K": -164}, "with_a_coefficient_of_at_least_100_microvolt_per_K": {"highest_power_factor_over_relaxation_time_1e10_W_per_m_K2_s": {"300 K": 6.4}, "doping_at_that_power_factor_per_cm3": {"300 K": 3e+20}, "seebeck_coefficient_at_that_power_factor_microvolt_per_K": {"300 K": -100}}, "gap_of_these_bands_eV": 3.1}, "ground_state": {"method": "r²SCAN", "program": "dft", "energy_above_hull_meV_per_atom": 47, "magnetic_order": "none"}, "notes_on_the_results": {"notes": ["The bands have a gap of 3.10 eV, against a gap of 3.14 eV without spin–orbit coupling. r²SCAN puts empty f bands too low and filled ones too high, so these results would be unreliable if the narrow f bands of La lay near a band edge, which this calculation doesn't tell.", "Within 0.3 eV of their bottom, the conduction bands have minima at Γ (one valley) and at a point near k = (0.5, 0.42, −0.5) (2 valleys, 0.15 eV higher). Here k is in the reciprocal axes of the conventional cell. Valleys with a barrier of under 15 meV between them count as one. Where two bands cross, the interpolation can make the crossing look like a valley.", "The sums count the calculated bands' states within 1.2 eV of the band edges, with BoltzTraP2's limit on the Fermi function's argument (fd._FD_XMAX) set to 60. For the second set, our script finds the mean squared velocity at each energy in bins of 0.005 meV, on up to eight randomly shifted k-meshes.", "BoltzTraP2 interpolated the bands from 2,097 k-points that symmetry leaves distinct, and misses further points near the edges by about 1 meV. The crystal's lattice planes lie up to 9.1 Å apart, so each k-point near a band edge was put on a line of 16 across the zone, at right angles to those planes. As a check, the sums were repeated with lines of half as many, and with a Fourier series that is smoother from one line to the next, each time with other random shifts. That changes the given tables of Seebeck coefficients and conductivities by 5% or less, with a coefficient's size taken as at least 86 μV/K and at most 500. Any that it changes by over 5%, or doesn't give, is null, as is an axis's coefficient wherever its conductivity is. So is any mass or power factor that rests on one, or itself changes by over 10%, or whose best doping isn't settled.", "The highest power factor is sought among the dopings of 10¹⁷ to 10²¹ per cm³ that give the coefficient the carriers' own sign, and leave the Fermi level within 0.5 eV of the gap. At 300 K its coefficient is under 100 μV/K in size, so the carriers' own conduction of heat would leave a poor thermoelectric."]}, "run_times": {"this_property": ["r²SCAN+SOC single point with band energies, 3 runs (12 atoms, 36 k-points): from 13 s (bands at 48 k-points) to 2.5 min (bands at 186 k-points) on 16 vCPUs, summing to 3.0 min.", "r²SCAN+SOC single point with band energies, 8 runs (12 atoms, 36 k-points, bands at 238 k-points): 61 s to 3.0 min each on 16 vCPUs (Intel Xeon), summing to 15 min.", "BoltzTraP2, band interpolation and Boltzmann transport, 3 runs (12 atoms, 16 bands): from 16 s (1,053 irreducible k-points) to 32 s (2,097 irreducible k-points) on 4 vCPUs (Intel Xeon), summing to 72 s.", "BoltzTraP2, band interpolation and search for valleys (12 atoms, 16 bands, 199 irreducible k-points): 4 s on 4 vCPUs (AMD EPYC).", "Together these used 4.8 vCPU-hours."]}}